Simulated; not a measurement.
{"title": "On bare anatase TiO₂(101), one Ti atom takes 4 HCOO", "sort": "removal by an acid", "process": "A model of a step in thermal atomic layer etching. Materials and reagents are varied systematically, so this pair needn't be a known or workable etch.", "surface": "bare anatase TiO₂(101). The reacting atom is one of the top Ti atoms, chosen for its low coordination. It starts with 5 O as neighbours.", "notation": "Each energy is that of its equation's right side less the left, so it's negative where energy is released. What isn't in square brackets is a gas.", "series": [{"series": "On oxides, a metal atom takes 4 HCOO", "what_changes": "the surface", "here": "bare anatase TiO₂(101)"}, {"series": "On bare anatase TiO₂(101), one Ti atom takes 4 of an anionic ligand", "what_changes": "the ligand", "here": "HCOO"}, {"series": "On bare anatase TiO₂(101), one Ti atom takes one HCOO after another", "what_changes": "their number", "here": 4}, {"series": "On oxides, a metal atom takes as many HCOO as its valence", "what_changes": "the surface", "here": "bare anatase TiO₂(101)"}], "method": {"slab": "The slab was cut from the bulk crystal, with 4 corrugated layers, of which the lowest is held. Its back is bare and relaxed. For this record DFT relaxed all but the 48 held atoms of the slab's 192 (Ti₆₄O₁₂₈), in a periodic cell of 12.73 by 12.73 Å at 107° (1.55 nm²) that is 32.5 Å high.", "dft": "Plane-wave PAW DFT in our DFT code, with a cutoff of 570 eV (around which the plane waves fade out), the Γ point alone, Gaussian smearing of 0.02 eV and a dipole correction. Each gas is one molecule in a box, at the same cutoff. Structures were converged on r²SCAN+rVV10's own forces, to 0.03 eV/Å unless a doubt says otherwise, by our optimiser, in which a learned potential only chooses the next point. Each energy is then a single point with a search for lower electronic states, magnetic ones included. The values in HSE06-D3(BJ), rev-vdW-DF2, RPBE and ωB97M-V are such single points on r²SCAN+rVV10's structures, and not those methods' own minima or saddles. RPBE has no dispersion term, so can put a state that dispersion binds, as it does a large adsorbed molecule, far too high.", "search": "Each changed surface was searched with the potential PET-MAD-S 1.6, learned from r²SCAN without spin, with D3(BJ) added, in 528 to 576 relaxations from random starts, short hot dynamics, ligands placed anew, hops of anions and hops of protons. Only forms in which every ligand is whole and bonded to the reacting atom, and no other metal atom has moved by over 1.6 Å, were counted. Those counts include a deeper search, from new starts and with more moves of anions, for the surface with 3 HCOO on its Ti atom and 3 H on its O atoms, the surface with 4 HCOO on its Ti atom and 4 H on its O atoms and the surface without its Ti atom and with 4 H in its place. The vacancy was also searched without the limit on moves, which gained 0.1 eV at most. More starts were then made from these states' forms and their relatives' (with other ligands, or more or fewer, on this slab or a like one), and most were first relaxed and ranked with a second learned potential. Such a start led DFT to the given form of [the surface with 3 HCOO on its Ti atom and 3 H on its O atoms]. This record's counts and times leave out that ranking, and the starts that weren't kept. Molecules' shapes and spins were searched with the learned potential OrbMol-v2. DFT relaxed the lowest one or few of each, and its own lowest is given. A lower form may exist.", "crystal": "The bulk crystal is TiO₂ in the space group I4_1/amd, relaxed in r²SCAN+rVV10, with a 6×6×7 mesh of k-points."}, "known_errors": ["This sort missed our check against whether acetylacetone etches oxide powders continuously, a little or not at all, which tests only an order. Over 9 cases, the energy of an atom's whole removal from one flat face in r²SCAN+rVV10 put 7 of 20 like pairs (35%) in the measured order, where the mark was 75% and chance gives 50%. So these energies alone don't tell which oxides an acid etches. No other acid was tested. Split afterwards, 4 of 6 pairs of one valence were right, but only 3 of the other 14. The likely reason is that these energies lack the entropy of the gas that is used up, and so favour a metal that takes more ligands.", "A search with twice the effort and another seed led DFT to a form of one of the changed surfaces over 0.1 eV lower in 11 of 46 repeated cases (by up to 1.33 eV). Those repeats were made without any deeper search. On halides, slabs with 1.5 to 2.1 times the atoms changed 12 cases' energies by 0.076 eV on average (2.1% of their mean size), and by at most 0.22. VASP, on the same structures and where it found the same total moments, changed 26 cases' energies by 0.035 eV on average (1.3% of their mean size), and by at most 0.18. A finer k-mesh changed 24 cases' energies by 0.007 eV on average (0.2% of their mean size), and by at most 0.08.", "With two or more ligands on the atom, one search alone can miss a far lower form. ", "Molecules and crystals passed our check of the changes between like cases, against measured or tabulated enthalpies, which include the vibrations that these energies lack. r²SCAN+rVV10's mean errors, with their shares of the enthalpies' mean size, were 0.17 eV (5%) for 19 sublimations of halides, 0.10 eV (9%) for 13 gaseous dimers and adducts, 0.31 eV (33%) for 9 gas reactions that each exchange two to four F for Cl (half of it from InF₃ alone) and 0.33 eV (35%) for 4 reactions that form gaseous acetylacetonates. In the first two groups its values mostly lie above the enthalpies. On r²SCAN+rVV10's structures the four shares were 4, 8, 50 and 52% in HSE06-D3(BJ); 11, 10, 39 and 46% in rev-vdW-DF2; 43, 42, 41 and 53% in RPBE; 4, 5, 35 and 24% in ωB97M-V.", "Energies are electronic ones, extrapolated to no smearing, with no zero-point, thermal or entropy terms and no spin–orbit coupling. They hold for this slab and coverage, and the slab's size wasn't varied for this case.", "These are differences between minima. No barrier was calculated, nor any decomposition of the ligands, and each gas is the one written molecule, though some would condense or form larger ones."], "values": [{"quantity": "energy to take up the last ligand from its acid", "definition": "[the surface with 3 HCOO on its Ti atom and 3 H on its O atoms] + HCOOH → [the surface with 4 HCOO on its Ti atom and 4 H on its O atoms]", "eV": {"r²SCAN+rVV10": -0.88, "HSE06-D3(BJ)": -0.88, "rev-vdW-DF2": -0.79, "ωB97M-V": -1.04}}, {"quantity": "energy for the atom to leave with its ligands", "definition": "[the surface with 4 HCOO on its Ti atom and 4 H on its O atoms] → [the surface without its Ti atom and with 4 H in its place] + Ti(HCOO)₄", "eV": {"r²SCAN+rVV10": 3.65, "HSE06-D3(BJ)": 3.98, "rev-vdW-DF2": 3.09, "RPBE": 1.06, "ωB97M-V": 3.87}, "agreement": "The 4 methods with dispersion agree on the sign, and span 0.89 eV, or 24% of r²SCAN+rVV10's value. RPBE, without dispersion, has the same sign as r²SCAN+rVV10."}, {"quantity": "energy of the whole removal from this site", "definition": "[the starting surface] + 4 HCOOH → [the surface without its Ti atom and with 4 H in its place] + Ti(HCOO)₄", "eV": {"r²SCAN+rVV10": -0.81, "HSE06-D3(BJ)": 0.0, "rev-vdW-DF2": -0.47, "RPBE": 0.43, "ωB97M-V": -0.54}, "agreement": "The 4 methods with dispersion span 0.81 eV, or 100% of r²SCAN+rVV10's value. RPBE, without dispersion, has the opposite sign to r²SCAN+rVV10."}, {"quantity": "energy of the whole removal from the bulk crystal", "definition": "[one Ti atom's share of the bulk crystal] + 4 HCOOH → Ti(HCOO)₄ + 2 H₂O", "eV": {"r²SCAN+rVV10": 0.75, "HSE06-D3(BJ)": 1.36, "rev-vdW-DF2": 0.83, "RPBE": 0.79, "ωB97M-V": 0.97}, "agreement": "The 4 methods with dispersion agree on the sign, and span 0.61 eV, or 81% of r²SCAN+rVV10's value. RPBE, without dispersion, has the same sign as r²SCAN+rVV10."}], "notes": ["In the search for the surface with 3 HCOO on its Ti atom and 3 H on its O atoms, the learned potential met a form 0.47 eV below the given one, in which a ligand was no longer bonded to the reacting atom, and which DFT didn't calculate. That form was passed over, so the state may be metastable.", "With 3 HCOO, 1 of the surface's own O has changed site. That state's energy includes this, on which the methods can differ much.", "With 4 HCOO, the Ti atom has moved 3.0 Å from its site, and is already partly removed.", "Around the vacancy, 1 proton lies under the surface, and no way there was calculated. So that state's energy isn't that of binding on top."], "states": {"about": "All of these are r²SCAN+rVV10's, unless a key names another method. An atom's number is its place in the cell, and a bonded neighbour is any atom within about 1.3 times the sum of the covalent radii. A slab's gap and edges are those of the whole thin slab at its k-points, surface states and underside included, so they aren't the material's own. Where a molecule has no bound empty level, its LUMO is a state of its box. The dipole is the whole cell's, and is positive where its positive end is on top. Numbers differ from state to state. Positions are those of the reacting atom, its ligands and their bonded neighbours, or of the atoms around a vacancy, with the vacuum along +z.", "each": [{"state": "the starting surface", "formula": "Ti₆₄O₁₂₈", "bonded_neighbours_Å": {"Ti181": "O149 1.77, O189 1.82, O173 1.97, O175 1.97, O164 2.03"}, "bonds_that_tie_it_to_the_surface_Å": {"Ti181": [1.77, 1.82, 1.97, 1.97, 2.03]}, "bader_charges_e": {"Ti181": 2.29}, "gap_eV": {"r²SCAN+rVV10": 2.84, "HSE06-D3(BJ)": 3.98}, "band_edges_from_the_vacuum_eV": {"r²SCAN+rVV10": {"highest_filled": -7.83, "lowest_empty": -4.99}, "HSE06-D3(BJ)": {"highest_filled": -8.55, "lowest_empty": -4.58}}, "dipole_e_Å": 0.01, "positions_Å": "O149 4.03 8.75 16.42; O164 6.37 7.03 17.39; O173 4.08 6.37 18.14; O175 6.32 9.41 18.14; Ti181 4.79 8.19 17.92; O189 3.51 9.14 18.80"}, {"state": "the surface with 3 HCOO on its Ti atom and 3 H on its O atoms", "formula": "Ti₆₄C₃H₆O₁₃₄", "other_starts_relaxed_by_dft_lie_higher_by_eV": [0.25, 0.41, 0.58, 0.61, 0.76, 0.85], "bonded_neighbours_Å": {"Ti181": "O164 1.90, O149 1.94, O175 1.94, O173 2.05, O200 2.14, O206 2.17, O198 2.31", "H193": "O189 0.97", "H194": "O186 0.97", "H195": "O189 0.97"}, "bonds_that_tie_it_to_the_surface_Å": {"Ti181": [1.9, 1.94, 1.94, 2.05]}, "ligands'_bonds_to_metal_atoms_Å": ["HCOO: O196–Ti182 2.16, O198–Ti157 2.08, O198–Ti181 2.31", "HCOO: O200–Ti181 2.14, O202–Ti183 2.03", "HCOO: O204–Ti179 2.05, O206–Ti181 2.17"], "rise_from_its_starting_place_Å": 0.32, "bader_charges_e": {"Ti181": 2.37, "O196": -1.24, "O198": -1.27, "O200": -1.23, "O202": -1.22, "O204": -1.24, "O206": -1.25, "sum over the ligands": -2.02}, "gap_eV": {"r²SCAN+rVV10": 2.64, "HSE06-D3(BJ)": 3.81}, "dipole_e_Å": 0.41}, {"state": "the surface with 4 HCOO on its Ti atom and 4 H on its O atoms", "formula": "Ti₆₄C₄H₈O₁₃₆", "other_starts_relaxed_by_dft_lie_higher_by_eV": [0.07, 0.13, 0.22], "bonded_neighbours_Å": {"Ti181": "O189 1.66, O195 1.96, O201 1.98, O203 1.98, O209 2.00", "H197": "O186 0.97", "H198": "O173 0.99", "H211": "O191 0.97", "H212": "O175 0.99"}, "bonds_that_tie_it_to_the_surface_Å": {"Ti181": [1.66]}, "ligands'_bonds_to_metal_atoms_Å": ["HCOO: O193–Ti179 2.15, O195–Ti181 1.96", "HCOO: O199–Ti183 2.12, O201–Ti181 1.98", "HCOO: O203–Ti181 1.98, O205–Ti184 2.15", "HCOO: O207–Ti182 2.11, O209–Ti181 2.00"], "rise_from_its_starting_place_Å": 2.64, "bader_charges_e": {"Ti181": 2.32, "O193": -1.25, "O195": -1.26, "O199": -1.24, "O201": -1.28, "O203": -1.24, "O205": -1.28, "O207": -1.27, "O209": -1.23, "sum over the ligands": -2.72}, "gap_eV": {"r²SCAN+rVV10": 2.84, "HSE06-D3(BJ)": 3.98}, "band_edges_from_the_vacuum_eV": {"r²SCAN+rVV10": {"highest_filled": -6.91, "lowest_empty": -4.07}, "HSE06-D3(BJ)": {"highest_filled": -7.61, "lowest_empty": -3.63}}, "dipole_e_Å": 0.77, "positions_Å": "O173 3.92 6.50 17.69; O175 6.17 9.47 17.80; Ti179 2.44 5.20 18.08; Ti181 3.52 8.99 20.56; Ti182 -0.52 9.75 18.16; Ti183 7.08 11.27 18.02; Ti184 1.71 12.77 18.11; O186 6.32 4.50 18.86; O189 3.13 9.33 18.98; O191 5.53 12.25 18.86; O193 3.40 5.20 19.99; C194 4.08 5.92 20.75; O195 4.25 7.18 20.69; H196 4.61 5.42 21.57; H197 5.67 3.86 19.18; H198 3.85 7.41 17.31; O199 7.30 10.53 19.98; C200 6.59 9.85 20.74; O201 5.32 9.80 20.70; H202 7.09 9.26 21.52; O203 2.80 10.56 21.53; C204 2.22 11.58 21.04; O205 2.55 12.13 19.98; H206 1.39 12.00 21.63; O207 0.34 9.27 20.02; C208 0.67 8.29 20.71; O209 1.84 8.10 21.18; H210 -0.07 7.53 20.97; H211 4.98 11.87 19.57; H212 5.30 9.30 17.37"}, {"state": "HCOOH", "formula": "CH₂O₂", "bonded_neighbours_Å": {"H1": "O2 0.97"}, "bader_charges_e": {"H1": 0.59, "O4": -1.21}}, {"state": "the surface without its Ti atom and with 4 H in its place", "formula": "Ti₆₃H₄O₁₂₈", "other_starts_relaxed_by_dft_lie_higher_by_eV": [0.05, 0.14], "bonded_neighbours_Å": {"H192": "O175 0.98", "H193": "O188 0.96", "H194": "O149 0.97", "H195": "O173 0.98", "O188": "H193 0.96, Ti157 1.92", "O149": "H194 0.97, Ti133 1.99, Ti157 1.99", "O164": "Ti156 1.84, Ti154 1.84", "O175": "H192 0.98, Ti182 1.96, Ti156 2.02", "O173": "H195 0.98, Ti179 1.96, Ti154 2.02"}, "gap_eV": {"r²SCAN+rVV10": 2.83, "HSE06-D3(BJ)": 3.96}, "dipole_e_Å": 0.21, "positions_Å": "O149 4.02 8.76 16.40; O164 6.36 7.03 17.34; O173 4.00 6.24 18.33; O175 6.42 9.52 18.33; O188 3.60 9.07 18.82; H192 5.49 9.35 18.58; H193 3.29 9.30 19.71; H194 4.75 8.22 16.74; H195 3.89 7.18 18.58"}, {"state": "Ti(HCOO)₄", "formula": "TiC₄H₄O₈", "other_starts_relaxed_by_dft_lie_higher_by_eV": [0.1], "bonded_neighbours_Å": {"Ti1": "8 O at 2.07 to 2.12, C15 2.44, C11 2.44, C7 2.44, C3 2.44"}, "bader_charges_e": {"Ti1": 2.33, "O2": -1.19, "O4": -1.17, "O6": -1.17, "O8": -1.19, "O10": -1.19, "O12": -1.17, "O14": -1.19, "O16": -1.17}, "homo_lumo_gap_eV": {"r²SCAN+rVV10": 3.56, "HSE06-D3(BJ)": 4.88}, "positions_Å": "Ti1 9.50 9.83 7.78; O2 9.34 7.99 6.84; C3 9.31 7.41 7.97; O4 9.38 8.11 9.01; H5 9.23 6.32 8.03; O6 9.58 10.63 9.73; C7 9.66 11.78 9.23; O8 9.65 11.88 7.96; H9 9.74 12.68 9.85; O10 7.47 9.87 8.18; C11 7.23 10.24 6.98; O12 8.20 10.39 6.20; H13 6.20 10.41 6.66; O14 11.51 9.57 8.12; C15 11.78 9.89 6.92; O16 10.82 10.19 6.16; H17 12.81 9.91 6.56"}, {"state": "H₂O", "formula": "H₂O", "bonded_neighbours_Å": {"H1": "O2 0.96"}, "bader_charges_e": {"H1": 0.57, "O2": -1.14}}]}, "run_times": ["r²SCAN+rVV10 relaxation in our DFT code, with the learned potential PET-MAD choosing the steps, 18 runs (192 to 212 atoms): 89 to 355 s each on 16 vCPUs (AMD EPYC, AMD EPYC 9755, Intel Xeon, Intel Xeon 6975P-C, Intel Xeon Platinum 8259CL, Intel Xeon Platinum 8488C).", "r²SCAN+rVV10 single point in our DFT code, with a search for lower electronic states, 18 runs (192 to 212 atoms): 174 to 1,010 s each on 16 vCPUs (AMD EPYC, AMD EPYC 9755, Intel Xeon).", "search for low forms with the learned potential PET-MAD and D3(BJ), 11 runs (195 to 212 atoms): 2,620 to 9,010 s each on 16 vCPUs (AMD EPYC, Intel Xeon).", "search for low forms with the learned potential PET-MAD and D3(BJ) (192 atoms): 4,160 s on 32 vCPUs (AMD EPYC).", "rev-vdW-DF2 single point in our DFT code, with a search for lower electronic states, 5 runs (192 to 212 atoms): 127 to 559 s each on 16 vCPUs (AMD EPYC, AMD EPYC 9755, Intel Xeon).", "RPBE single point in our DFT code, with a search for lower electronic states, 5 runs (192 to 212 atoms): 92 to 195 s each on 16 vCPUs (AMD EPYC, AMD EPYC 9755, Intel Xeon).", "HSE06-D3(BJ) single point in our DFT code, with a search for lower electronic states, 3 runs (192 to 195 atoms): 24 to 30 s each on one H200.", "ωB97M-V single point in our DFT code, with a search for lower electronic states, 3 runs (192 to 195 atoms): 55 to 65 s each on one H200.", "HSE06-D3(BJ) single point in our DFT code, with a search for lower electronic states (207 atoms): 29 s on one H100.", "ωB97M-V single point in our DFT code, with a search for lower electronic states (207 atoms): 77 s on one H100.", "HSE06-D3(BJ) single point in our DFT code, with a search for lower electronic states (212 atoms): 1,421 s on 16 vCPUs (Intel Xeon).", "a run of our DFT code that needed more memory (212 atoms): 1,237 s on 16 vCPUs (AMD EPYC).", "ωB97M-V single point in our DFT code, with a search for lower electronic states (212 atoms): 2,976 s on 32 vCPUs (Intel Xeon).", "search for a molecule's low forms with the learned potential OrbMol-v2, 3 runs (3 to 17 atoms): 8 to 88 s each on 8 vCPUs (AMD EPYC).", "r²SCAN+rVV10 relaxation of a molecule in our DFT code, with the learned potential OrbMol-v2 choosing the steps, 4 runs (3 to 17 atoms): 14 to 57 s each on 16 vCPUs (AMD EPYC).", "r²SCAN+rVV10 single point of a molecule in our DFT code, with a search for lower electronic states, 2 runs (3 to 5 atoms): 32 to 40 s each on 8 vCPUs (AMD EPYC).", "rev-vdW-DF2 single point of a molecule in our DFT code, with a search for lower electronic states, 2 runs (3 to 5 atoms): 18 to 21 s each on 8 vCPUs (AMD EPYC).", "RPBE single point of a molecule in our DFT code, with a search for lower electronic states, 2 runs (3 to 5 atoms): 11 to 13 s each on 8 vCPUs (AMD EPYC).", "HSE06-D3(BJ) single point of a molecule in our DFT code, with a search for lower electronic states, 2 runs (3 to 5 atoms): 20 to 28 s each on 8 vCPUs (AMD EPYC).", "ωB97M-V single point of a molecule in our DFT code, with a search for lower electronic states, 2 runs (3 to 5 atoms): 66 to 72 s each on 8 vCPUs (AMD EPYC).", "r²SCAN+rVV10 single point of a molecule in our DFT code, with a search for lower electronic states, 2 runs (17 atoms): 61 to 95 s each on 16 vCPUs (AMD EPYC).", "rev-vdW-DF2 single point of a molecule in our DFT code, with a search for lower electronic states (17 atoms): 35 s on 16 vCPUs (AMD EPYC).", "RPBE single point of a molecule in our DFT code, with a search for lower electronic states (17 atoms): 24 s on 16 vCPUs (AMD EPYC).", "HSE06-D3(BJ) single point of a molecule in our DFT code, with a search for lower electronic states (17 atoms): 16 s on one H200.", "ωB97M-V single point of a molecule in our DFT code, with a search for lower electronic states (17 atoms): 34 s on one H200.", "r²SCAN+rVV10 single point of the bulk crystal in our DFT code, with a search for lower electronic states (6 atoms): 10 s on 16 vCPUs (AMD EPYC).", "rev-vdW-DF2 single point of the bulk crystal in our DFT code, with a search for lower electronic states (6 atoms): 6 s on 16 vCPUs (AMD EPYC).", "RPBE single point of the bulk crystal in our DFT code, with a search for lower electronic states (6 atoms): 8 s on 16 vCPUs (AMD EPYC).", "HSE06-D3(BJ) single point of the bulk crystal in our DFT code, with a search for lower electronic states (6 atoms): 13 s on one H200.", "ωB97M-V single point of the bulk crystal in our DFT code, with a search for lower electronic states (6 atoms): 15 s on one H200."]}